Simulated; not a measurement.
{"formula": "RbPaGeO5", "space_group": "C2/c", "property": "orbital make-up of the electronic states", "method": {"name": "r²SCAN, with Löwdin's projections of the states", "program": "our DFT code", "known_error": "In our tests on 61 crystals, our DFT code and VASP agreed within 0.05 eV on a centre and 1 point on a share nine times in ten, but another choice of orbitals often changes a share by 10 to 60% of itself, and typically moves a centre by 0.1 eV, or by 0.3 for an early metal's d and 0.7 for a metal's p."}, "notes": ["Our DFT code projects the states on free atoms' orbitals, made orthogonal by Löwdin's method, and our own script averages over energy, so counts and shares are approximate.", "A shell's centre is the mean energy of the middle 80% of its filled states, over all its element's atoms, and its marks are the means around their 10% and 90% points. Its count includes its share of the bonds, so a formally empty shell has one too.", "What a shell has below the lowest energy that is counted, as in the 2s bands of N, O and F, is left out, so its count can be short.", "Energies are from the valence-band top, and states are counted down to −12 eV, or −17 for Rb 4p and Ge 4s. A shell may have gaps between its marks, so its centre is a mean and needn't be a level. Weight in a distant band can pull a mark far out, and the centre too.", "In reality the 5f states of Pa are much changed by spin–orbit coupling and by correlation, which are left out, so their figures are only a rough guide.", "The shares of the highest filled and the lowest empty state are means over any states that are degenerate with them. Those within 0.3 eV can differ, since a flatter band nearby can outweigh that state.", "The rest of the states lies in shells that aren't named, such as most elements' outer s, or in no orbital, as between the atoms. Most metals' empty p shells aren't projected on, so their neighbours' counts and shares take in part of that weight.", "The d shell of Pa is wide enough to take in part of the neighbours' states, so its weight in the filled states can be too high.", "These states are calculated without spin–orbit coupling, which would split Rb 4p.", "The remaining notes are on the crystal's structure and ground state.", "Few compounds of Pa have been made, so a missing competing phase is likelier than usual.", "Where empty 5f levels set the gap, that in r²SCAN can be far narrower than a hybrid functional's, and we haven't tested it against measurement.", "With spin–orbit coupling a gap in r²SCAN is usually too narrow, so it needn't be nearer the real one than the gap without."], "structure": {"cell": {"a": 7.477, "b": 9.88, "c": 8.087, "beta": 115.4}, "sites": [["Rb", "4e", 0, 0.3344, 0.25], ["Pa", "4a", 0, 0, 0], ["Ge", "4e", 0, 0.6886, 0.25], ["O", "4e", 0, 0.0604, 0.25], ["O", "8f", 0.0805, 0.2062, 0.6181], ["O", "8f", 0.1945, 0.4189, 0.8908]], "relaxed_in": "r²SCAN", "starting_structure": "a calculated one from the Alexandria database"}, "values": {"filled_shells": {"Rb 4p": {"electrons_per_atom": 5.9, "centre_eV": -8.27, "lower_mark_eV": -8.3, "upper_mark_eV": -7.8}, "Pa 6d": {"electrons_per_atom": 1.6, "centre_eV": -2.82, "lower_mark_eV": -5.2, "upper_mark_eV": -1.4}, "Pa 5f": {"electrons_per_atom": 1.5, "centre_eV": -1.64, "lower_mark_eV": -3.4, "upper_mark_eV": -0.6}, "Ge 4s": {"electrons_per_atom": 0.6, "centre_eV": -6.71, "lower_mark_eV": -12.6, "upper_mark_eV": -5.7}, "Ge 4p": {"electrons_per_atom": 1.0, "centre_eV": -3.48, "lower_mark_eV": -4.2, "upper_mark_eV": -2.0}, "O 2p": {"electrons_per_atom": 4.8, "centre_eV": -1.79, "lower_mark_eV": -4.3, "upper_mark_eV": -0.5}}, "shares_within_0.3_eV_of_the_valence_band_top_percent": {"O 2p": 86, "Pa 5f": 6, "the rest": 7}, "shares_within_0.3_eV_of_the_conduction_band_bottom_percent": {"Pa 5f": 98, "O 2p": 1, "the rest": 1}, "shares_of_the_highest_filled_state_percent": {"O 2p": 80, "Pa 5f": 11, "the rest": 9}, "shares_of_the_lowest_empty_state_percent": {"Pa 5f": 99, "the rest": 1}}, "ground_state": {"method": "r²SCAN", "program": "our DFT code", "energy_above_hull_meV_per_atom": 17, "magnetic_order": "none"}, "notes_on_the_results": {"notes": ["The highest energy at which Rb 4p holds most of the states is −8.18 eV, and the next band begins 1.15 eV above that."]}, "run_times": {"this_property": ["Our DFT code, r²SCAN single point with density of states (16 atoms, 100 k-points, 800-point k-mesh for the density of states): 23 s on 16 vCPUs (AMD EPYC)."]}}